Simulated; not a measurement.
{"formula": "KLiMnO2", "space_group": "C2/m", "property": "relaxed structure and formation energy", "method": {"name": "r²SCAN+U (U = 1.7 eV on Mn)", "program": "dft", "known_error": "On oxides and halides with a U in our tests, it missed measured formation enthalpies by 0.03 eV per atom and volumes by 1% on average. Its competing phases and elements may have used any of our builds. Put on one zero, their energies agreed within 0.13 meV per atom in nine of ten, but about one magnetic run in fifty ended in another state."}, "notes": ["A learned potential took the relaxation's first steps, and DFT finished it. No distortion of lower symmetry was looked for, except any that an order of spins or orbitals brings, so the crystal may be unstable against one.", "The hull is built from a list of measured and predicted phases of these elements, in the same method. Most of those were relaxed by a learned potential and then loosely by DFT, which in a few left the potential's cell as it was.", "The energies of the metals with a U, and of O₂, F₂ and Cl₂, each have a shift that is fitted to measured formation enthalpies.", "A label such as O1 counts that element's sites, in the structure's order.", "The formation energy is relative to bcc K, bcc Li, Mn's fitted energy and O₂'s fitted energy.", "Its gap is called direct or indirect in the zone of the magnetic cell, which is twice as large as the crystal's primitive cell and folds its bands.", "In our tests on oxides of divalent Mn or Ni, the gap in r²SCAN with a U was mostly too narrow, by up to 1.8 eV.", "r²SCAN+U can choose the wrong magnetic order, or give one to a crystal that really has none."], "values": {"formation_energy_eV_per_atom": -1.851, "energy_above_hull_meV_per_atom": 0, "band_gap_eV": 2.46, "gap_is_direct": true, "least_direct_gap_eV": 2.46, "density_g_per_cm3": 3.29, "volume_Å3_per_atom": 13.41, "magnetic_order": "antiferromagnetic", "kind_of_order_is_decided_in_this_method": true, "net_moment_μB_per_formula_unit": 0.0, "dimensions_of_bonding": 3, "is_polar": false, "nearest_neighbours_Å": {"Li–O": 1.94, "Mn–O": 2.02, "K–O": 2.87}, "neighbours": {"K": "7 O at 2.87 to 3.20 Å, 3 Li (1 at 3.04 and 2 at 3.10 Å) and 1 K at 3.05 Å [1 more O at 3.54 Å]", "Li": "4 O (2 at 1.94, 1 at 1.95 and 1 at 2.10 Å) [LiO₄ tetrahedron, angles 103 to 122°]", "Mn": "4 O (2 at 2.02, 1 at 2.04 and 1 at 2.15 Å), 2 Li at 2.60 Å and 1 Mn at 2.69 Å [MnO₄, with angles of 99, 100, 113 and 119°]", "O1": "3 Li (2 at 1.94 and 1 at 1.95 Å), 2 Mn at 2.04 and 2.15 Å and 2 K at 2.87 Å", "O2": "2 Mn at 2.02 Å, 1 Li at 2.10 Å and 5 K (2 at 2.88, 2 at 2.94 and 1 at 3.20 Å)"}, "shortest_distances_of_other_pairs_Å": {"Li–Li": 2.37, "K–Mn": 3.28}, "lowest_mixture_of_other_formulas": [{"formula": "K2Mn2O3", "space_group": "P2_1/c", "share_of_atoms": 0.7, "formation_energy_eV_per_atom": -1.762, "structure_is_from": "the Materials Project"}, {"formula": "Li2O", "space_group": "Fm-3m", "share_of_atoms": 0.3, "formation_energy_eV_per_atom": -2.031, "structure_is_from": "the Materials Project"}], "energy_above_that_mixture_meV_per_atom": -8}, "structure": {"cell": {"a": 11.075, "b": 3.377, "c": 8.339, "beta": 120.73}, "sites": [["K", "4i", 0.1586, 0, 0.1313], ["Li", "4i", 0.3375, 0, 0.5547], ["Mn", "4i", 0.0447, 0, 0.6832], ["O", "4i", 0.1626, 0, 0.5586], ["O", "4i", 0.4685, 0, 0.1935]], "relaxed_in": "r²SCAN+U (U = 1.7 eV on Mn)", "before_relaxation": {"source": "a calculated one from the Materials Project", "space_group": "C2/m", "cell": {"a": 11.253, "b": 3.454, "c": 8.48, "beta": 120.6}, "sites": [["K", "4i", 0.1604, 0, 0.1328], ["Li", "4i", 0.3379, 0, 0.5534], ["Mn", "4i", 0.0443, 0, 0.6835], ["O", "4i", 0.1623, 0, 0.5584], ["O", "4i", 0.4661, 0, 0.1926]]}}, "notes_on_the_results": {"notes": ["Through its 4 O, Li shares edges with 2 Li and 2 Mn, and corners with 2 Li (Li–O–Li 122°) and 4 Mn. Through its 4 O, Mn shares edges with 2 Li and 1 Mn, and corners with 4 Li and 2 Mn (Mn–O–Mn 113°). That count leaves out K.", "Learned potentials relaxed some other structures of this formula and put them higher, and DFT didn't calculate them, so one may still be lower. The nearest is in space group Cccm, and is estimated to lie about 25 meV per atom higher.", "The relaxed crystal is itself among the listed phases, one from the Materials Project, and the Materials Project or the COD lists a sample in its space group.", "Occupations of the d shells' natural orbitals, out of 1 for each spin, with U = 1.7 eV on Mn: Mn, majority 1.00, 0.99, 0.98 × 2, 0.97 and minority 0.10 × 2, 0.09, 0.06, 0.05."]}, "run_times": {"relaxation_and_ground_state": ["r²SCAN+U single point, 11 runs (spin-polarised): from 11 s (10 atoms, 81 k-points) to 17 s (20 atoms, 40 k-points, light settings) on 4 vCPUs (AMD EPYC), summing to 2.6 min.", "r²SCAN+U single point, 7 runs (spin-polarised): from 5 s (20 atoms, 40 k-points, light settings) to 19 s (20 atoms, 168 k-points) on 16 vCPUs (AMD EPYC), summing to 67 s.", "r²SCAN+U relaxation, 2 runs (spin-polarised): 9 s (10 atoms, 81 k-points, 6 steps) and 9 s (20 atoms, 36 k-points, 7 steps) on 16 vCPUs (AMD EPYC).", "r²SCAN+U single point with band energies, 2 runs (20 atoms, 168 k-points, spin-polarised): 20 s (bands at 7 k-points) and 35 s (bands at 154 k-points) on 16 vCPUs (AMD EPYC).", "Together these used 48 vCPU-minutes."]}}